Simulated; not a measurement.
{"formula": "La2Ir2Ga", "space_group": "Immm", "property": "plasma frequency and Fermi velocity", "method": {"name": "r²SCAN", "program": "The DFT code and BoltzTraP2 26.3.1", "known_error": "In our tests on 28 metals, its plasma frequencies missed the measured ones by 13% in the median and were mostly too high, most of all in the magnets Fe and FeSn, at 1.7 and 2.6 times the measured."}, "notes": ["BoltzTraP2 interpolated the bands from 2158 irreducible k-points. The sums over the Fermi surface are at 300 K, without spin–orbit coupling. The plasma frequency is Drude's, unscreened. All electrons are taken to have one mean free path λ, which isn't calculated. Correlations that make electrons heavier are left out."], "values": {"plasma_frequency_eV": 3.6, "rms_fermi_velocity_1e5_m_per_s": 4.0, "resistivity_times_mean_free_path_1e-16_ohm_m2": 17.3, "lowest_plasma_frequency_eV": 2.66, "highest_plasma_frequency_eV": 4.63, "resistivity_times_mean_free_path_along_best_axis_1e-16_ohm_m2": 12.2, "resistivity_times_mean_free_path_along_worst_axis_1e-16_ohm_m2": 25.8}, "structure": {"cell": {"a": 4.275, "b": 5.921, "c": 8.78}, "sites": [["La", "4i", 0, 0, 0.3039], ["Ir", "4g", 0, 0.2507, 0], ["Ga", "2b", 0, 0.5, 0.5]], "relaxed_in": "r²SCAN", "starting_structure": "a calculated one from the Alexandria database"}, "ground_state": {"method": "r²SCAN", "program": "dft", "energy_above_hull_meV_per_atom": 40, "magnetic_order": "none"}, "notes_on_the_results": {"notes": ["The plasma frequency is 4.63 eV along a, 3.21 along b and 2.66 along c, with a root mean square of 3.60. On their own k-mesh, these sums have 0.69 states per eV and atom at the Fermi level.", "The resistivity times λ is 12.2 × 10⁻¹⁶ Ω m² along a, 18.8 along b and 25.8 along c, with a harmonic mean of 17.3.", "The remaining notes are on the crystal's structure and ground state.", "The crystal lies 40 meV per atom above another structure of this formula, one from Alexandria in space group C2/c."]}, "run_times": {"this_property": ["r²SCAN single point with band energies, 5 runs (5 atoms, 576 k-points): from 15 s (bands at 298 k-points) to 60 s (bands at 320 k-points) on 4 vCPUs, summing to 3.3 min.", "r²SCAN single point with band energies, 2 runs (5 atoms, 576 k-points): 14 s (bands at 2,158 k-points) and 18 s (bands at 820 k-points) on 16 vCPUs.", "BoltzTraP2, band interpolation and Boltzmann transport, 4 runs (5 atoms, 5 bands): from 4 s (136 irreducible k-points) to 26 s (2,158 irreducible k-points) on 4 vCPUs (AMD EPYC), summing to 42 s.", "Together these used 25 vCPU-minutes."]}}